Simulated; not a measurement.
{"formula": "ThV2O6", "space_group": "C2/m", "property": "electric field gradients and quadrupole couplings", "method": {"name": "r²SCAN+U (U = 1 eV on V)", "program": "dft", "known_error": "In our tests on 74 crystals, none a known magnet or with a U, 83 quadrupole couplings lay typically 10% from the measured ones, but small ones can be far off, and in four salts with nearly degenerate d orbitals Fe's Mössbauer splittings were mostly 1.6 to 3 times too large."}, "notes": ["The gradients are for atoms at rest. Vzz is the tensor's principal value of largest size. A coupling is the size of eQVzz/h, for the isotope's tabulated quadrupole moment Q (Stone, IAEA, INDC(NDS)-0833, 2021). A site's number counts its element's sites in the structure's order.", "Spin–orbit coupling is left out, which can move the gradients at and beside Th. In our tests it moved some heavy elements' by next to nothing, and Bi's in Bi₂Se₃ by over half.", "We haven't compared a gradient at Th with measurement, so the known error doesn't cover it.", "The gradients are those of the magnetic state, whose order, uneven filling of the orbitals or slight distortion can give a site a gradient or an asymmetry that the structure's symmetry forbids. Where it makes a site's atoms differ, the largest is given. An NQR line leaves out the hyperfine field of that order, which would split it.", "The remaining notes are on the crystal's structure and ground state.", "r²SCAN+U can choose the wrong magnetic order, or give one to a crystal that really has none.", "A U can give moments to a compound with one d electron that really has none, as it does the metal SrVO₃, and VO₂, whose ions really pair.", "With a U, an order of the d orbitals can distort a crystal far more than it really does."], "caution": "The crystal's structure or ground state is in some doubt; see the notes after the results.", "values": {"sites": {"Th": {"Vzz_1e21_V_per_m2": -20.0, "asymmetry": 0.19, "isotope": "229Th", "quadrupole_coupling_size_MHz": 1506, "highest_NQR_line_MHz": 448}, "V": {"Vzz_1e21_V_per_m2": 3.14, "asymmetry": 0.32, "Vzz_axis": "towards a neighbouring O", "isotope": "51V", "quadrupole_coupling_size_MHz": 3.94, "highest_NQR_line_MHz": 0.836}, "O1": {"Vzz_1e21_V_per_m2": -1.41, "asymmetry": 0.73, "isotope": "17O", "quadrupole_coupling_size_MHz": 0.872, "highest_NQR_line_MHz": 0.241}, "O2": {"Vzz_1e21_V_per_m2": -1.83, "asymmetry": 0.74, "isotope": "17O", "quadrupole_coupling_size_MHz": 1.13, "highest_NQR_line_MHz": 0.313}}}, "structure": {"cell": {"a": 4.934, "b": 8.974, "c": 4.987, "beta": 91.82}, "sites": [["Th", "2a", 0, 0, 0], ["V", "4h", 0, 0.339, 0.5], ["O", "4i", 0.3687, 0, 0.7174], ["O", "8j", 0.1887, 0.1818, 0.2865]], "relaxed_in": "r²SCAN+U (U = 1 eV on V)", "starting_structure": "a guess, made by putting other elements into another crystal's structure, and relaxing or resizing it with learned potentials"}, "ground_state": {"method": "r²SCAN+U", "program": "dft", "energy_above_hull_meV_per_atom": 26, "magnetic_order": "ferromagnetic", "kind_of_order_is_decided_in_this_method": false}, "notes_on_the_results": {"notes": ["By Löwdin's projections, V's d orbitals hold 3.15 electrons, and dxy + dx²−y² − (dxz + dyz)/2 − dz² is +0.56, with z along the axis of Vzz. These counts move charge from anions to cations, so they compare only between sites with like neighbours, and to about 0.03 electron. A positive imbalance makes Vzz more positive, but uneven p orbitals, which aren't counted, often outweigh it.", "The remaining notes are on the crystal's structure and ground state.", "The crystal's relaxation began in space group P-31m with 9 atoms in the primitive cell, and didn't keep that symmetry.", "Learned potentials relaxed some other structures of this formula and put them higher, and DFT didn't calculate them, so one may still be lower.", "The magnetic order is undecided, since the lowest states are too close to rank with confidence.", "The electrons with a U may settle in several states, and this is the lowest that a search found in this cell."]}, "run_times": {"this_property": ["r²SCAN+U single point with electric field gradients (9 atoms, 360 k-points, spin-polarised): 10 s on 16 vCPUs (AMD EPYC).", "r²SCAN+U single point (9 atoms, 360 k-points, spin-polarised): 20 s on 16 vCPUs (Intel Xeon).", "Together these used 8.0 vCPU-minutes."]}}